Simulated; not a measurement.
{"formula": "SrBi2Nb2O9", "space_group": "Cmc2_1", "property": "point defect", "of": {"defect": "N on O's site", "site": ["O", "8b", 0.0847, 0.4754, 0.1987]}, "method": {"name": "r²SCAN supercell at one k-point, searched from several starting structures in PBEsol, relaxed in VASP, given its energies by single points in our DFT code, corrected for its size, and set against HSE06's band edges", "program": "VASP 6.6.1 for the supercells' structures, with our DFT code for their energies, our DFT code for the band edges and the permittivity, and pydefect 0.10.1 for the correction", "known_error": "Twenty-four acceptors' levels were 0.26 eV from measured ones on average, and mostly too deep; formation energies were 0.5 eV off for Schottky and Frenkel pairs, nearly all in halides, and a like calculation of neutral oxygen vacancies was 0.8 eV off. All those tests but the oxygen vacancies' had VASP's energies for the supercells, and not our DFT code's. The cells weren't relaxed again in our DFT code, which would usually change the energies only slightly. A capture's relaxation and emission peak are more sensitive to that."}, "values": {"host_band_gap_eV": 3.64, "stable_charges": null, "transition_levels": [{"charges": "+3/+2", "above_valence_band_eV": null, "below_conduction_band_eV": null}, {"charges": "+2/-1", "above_valence_band_eV": null, "below_conduction_band_eV": null}], "formation_energy_with_fermi_level_at_valence_band_top_eV": {"+3": null, "+2": null, "+1": null, "0": 3.98, "-1": 5.28}, "formation_energy_with_fermi_level_in_mid_gap_eV": 3.46, "growth_for_these_energies": {"favours_the_defect": "most", "chemical_potentials_from_elements_at_0_K_eV": {"N": -1.03, "O": -2.25}, "in_equilibrium_with": ["elemental Bi", "N₂ gas at 1000 K and 1 bar", "solid SrNb₂O₆ from the Materials Project"]}, "unpaired_electrons": {"+3": null, "+2": null, "-1": 0}, "capture_of_a_carrier": {"charge_before": 0, "captures": "electron", "zero_phonon_line_eV": 2.34, "relaxation_energy_eV": 1.02, "mean_phonon_energy_meV": 61, "huang_rhys_factor": null, "classical_barrier_to_nonradiative_capture_eV": null, "emission_peak_if_radiative_eV": 1.32, "emission_width_at_300_K_eV": 0.64}}, "structure": {"cell": {"a": 24.981, "b": 5.573, "c": 5.591}, "sites": [["Sr", "4a", 0, 0.25, 0], ["Bi", "8b", 0.1998, 0.2188, 0.078], ["Nb", "8b", 0.0835, 0.2504, 0.4966], ["O", "4a", 0, 0.297, 0.4636], ["O", "8b", 0.0675, 0.0188, 0.7378], ["O", "8b", 0.0847, 0.4754, 0.1987], ["O", "8b", 0.1567, 0.1833, 0.4613], ["O", "8b", 0.2501, 0.479, 0.2829]], "relaxed_in": "r²SCAN", "starting_structure": "a calculated one from the Materials Project"}, "ground_state": {"method": "r²SCAN", "program": "our DFT code", "energy_above_hull_meV_per_atom": 0, "magnetic_order": "none"}, "notes_on_the_results": {"notes": ["Charges from +3 to −1 were calculated, in a supercell of 112 atoms whose images lie 11.2 Å apart. There, at one mean-value k-point, away from Γ, VASP relaxed 22 defect structures with PBEsol, and then, with r²SCAN, the best at each charge that the defect held. A relaxation stops, often at its first step in the second functional, once it is predicted to gain under 4 meV more in the first or 8 meV in the second, and that gain is counted. One that runs out of steps may have up to 50 meV left. The size correction (after Kumagai and Oba) uses a static permittivity of 49 to 185 by axis. Of three sites it is on the one that is lowest at a charge of −1, by 0.05 and 0.39 eV in PBEsol. Its other charges were started only there, and on another site its levels may differ. Of the five sites that O has, only three were calculated.", "Aligned by the mean electrostatic potential, HSE06's valence-band top lies 0.58 eV below r²SCAN's, and its conduction-band bottom 0.26 eV above r²SCAN's, whose gap is 2.80 eV with the supercell's settings. These values leave out spin–orbit coupling, which widens the ground state's gap by 0.02 eV. Unless it is said below, a deep level stays put while those edges move, so its depth changes by that edge's shift.", "The formation energies and levels are from single points in our DFT code with r²SCAN, at the same k-point, on the structures that VASP relaxed: the perfect cell's and the defect's at charges of +3, +2, +1, 0 and −1. The elements' energies are our DFT code's too, as the chemical potentials are. The structures, the spins, the orbitals that decide which states count and the relaxation that follows a capture are VASP's. So are r²SCAN's own gap and band edges above.", "At a charge of −1, it has 2 Nb at 1.89 to 1.98 Å, where O had 2 Nb at 1.90 to 2.08 Å. At a charge of +2, with one unpaired electron and 78% of the atoms' spin on one N and one O, it has 1 O at 1.34 Å and 1 Nb at 2.15 Å, where O had 2 Nb at 1.90 to 2.08 Å (of which 1 Nb is now 2.15 Å away), and one O atom has moved 1.7 Å towards the defect's site. At a charge of +3, with two unpaired electrons and 80% of the atoms' spin on one N and one O, it has 1 O at 1.28 Å, where O had 2 Nb at 1.90 to 2.08 Å (of which 2 Nb are now 2.30 to 3.05 Å away), and lies 1.1 Å off the site.", "At a charge of 0 the defect can capture an electron from the conduction-band bottom, which frees 2.34 eV. The atoms then move, by 2.7 amu^½ Å in mass-weighted distance, and give 1.02 eV to phonons, so the emission peaks at 1.32 eV. Of that relaxation, 0.29 eV is the correction for the cell's size, mostly for the ions' polarisation beyond it. The motion and its forces are only those within the cell. By the forces that set off that motion, the phonons' mean energy is 61 meV. That makes the band 0.58 eV wide at half its height in the cold, and 0.64 eV at 300 K. The classical barrier to capture and the Huang–Rhys factor are too sensitive to the small forces that were left on the initial structure to be given. Any error in HSE06's gap passes into these energies. This capture is at the level (0/−1), 1.30 eV above the valence-band top and 2.34 eV below the conduction-band bottom. That isn't among the levels above, since the state at a charge of 0 didn't come out stable. In that state, with one unpaired electron and 55% of the atoms' spin on one N, it has 2 Nb at 1.97 to 2.10 Å, where O had 2 Nb at 1.90 to 2.08 Å. Stiff modes rule the phonons' mean energy, so a Huang–Rhys factor made from it would be a lower bound. In our tests in GaN, this method's emission peaks were 0.15 to 0.9 eV too low.", "N₂ and O₂ are taken as no richer than at 1000 K and 1 bar, and all else is at 0 K. With the Fermi level near enough to the valence-band top its energy is below zero, so it would form until it had pushed the Fermi level back.", "No charge more positive than +3 was calculated, though it may reach one, so a level may be missing, and the formation energy too high. Each charge's spin was chosen at a k-point that splits degenerate levels, and in PBEsol unless another came close there, so a higher one may be the true one. Only the nearest neighbours are listed, so longer bonds may be left out. In such a compound of Bi and Nb, HSE06's gap may be too wide as well as too narrow, and the levels' depths err with it. The edges' error also passes into the formation energies of charged states, and of those with a shallow or localised carrier.", "With two or more holes, this defect may have a lower structure than the search found, since the atoms around it can then bond or move in more ways than were tried. So the values that this is likeliest to change aren't given, and the others are for the structures that were found.", "The remaining notes are on the crystal's structure and ground state.", "Without spin–orbit coupling, a wide gap in r²SCAN of an oxide of Bi is typically within about 10% of the measured edge of absorption."]}, "run_times": {"this_property": ["Our DFT code, r²SCAN single point (28 atoms, 36 k-points): 16 s on 4 vCPUs (Intel Xeon 6975P-C).", "Our DFT code, HSE06 single point (28 atoms, 36 k-points): 2.2 min on 16 vCPUs (AMD EPYC).", "Our DFT code, HSE06 single point with band energies (28 atoms, 36 k-points, bands at 1 k-point): 3.3 min on 16 vCPUs (AMD EPYC).", "Our DFT code, r²SCAN single point with band energies (28 atoms, 72 k-points, bands at 4 k-points): 15 s on 16 vCPUs (AMD EPYC).", "Our DFT code, r²SCAN DFPT Γ-point phonons, permittivity and Born charges with their ground state (28 atoms, 48 k-points, further k-points of its own for the field's response): 3.0 min on 16 vCPUs (AMD EPYC).", "pydefect, finite-size charge corrections, 27 runs: 2 to 4 s each on 4 vCPUs (AMD EPYC), summing to 75 s.", "Our DFT code, r²SCAN single point, 6 runs (112 atoms, 1 k-point): from 88 s to 6.9 min (spin-polarised) on 4 vCPUs (Intel Xeon), summing to 25 min.", "Its runs, timed or not, include those on the perfect crystal, and any on an element, but not those behind its hull of competing phases."]}}